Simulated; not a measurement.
{"formula": "Mg6Ir2Cu", "space_group": "P-3m1", "property": "plasma frequency and Fermi velocity", "method": {"name": "r²SCAN", "program": "The DFT code and BoltzTraP2 26.3.1", "known_error": "In our tests on 28 metals, its plasma frequencies missed the measured ones by 13% in the median and were mostly too high, most of all in the magnets Fe and FeSn, at 1.7 and 2.6 times the measured."}, "notes": ["BoltzTraP2 interpolated the bands from 429 irreducible k-points. The sums over the Fermi surface are at 300 K, without spin–orbit coupling. The plasma frequency is Drude's, unscreened. All electrons are taken to have one mean free path λ, which isn't calculated. Correlations that make electrons heavier are left out."], "structure": {"cell": {"a": 4.517, "c": 8.375}, "sites": [["Mg", "2c", 0, 0, 0.2989], ["Mg", "2d", "1/3", "2/3", 0.0924], ["Mg", "2d", "1/3", "2/3", 0.4337], ["Ir", "2d", "1/3", "2/3", 0.7604], ["Cu", "1a", 0, 0, 0]], "relaxed_in": "r²SCAN", "starting_structure": "a calculated one from the Alexandria database"}, "values": {"plasma_frequency_eV": 4.77, "rms_fermi_velocity_1e5_m_per_s": 5.91, "resistivity_times_mean_free_path_1e-16_ohm_m2": 14.5, "lowest_plasma_frequency_eV": 4.28, "highest_plasma_frequency_eV": 5.0, "resistivity_times_mean_free_path_along_best_axis_1e-16_ohm_m2": 13.6, "resistivity_times_mean_free_path_along_worst_axis_1e-16_ohm_m2": 16.7}, "ground_state": {"method": "r²SCAN", "program": "dft", "energy_above_hull_meV_per_atom": 61, "magnetic_order": "none"}, "notes_on_the_results": {"notes": ["The plasma frequency is 5.00 eV in the ab plane and 4.28 along c, with a root mean square of 4.77. On their own k-mesh, these sums have 0.41 states per eV and atom at the Fermi level.", "The resistivity times λ is 13.6 × 10⁻¹⁶ Ω m² in the ab plane and 16.7 along c, with a harmonic mean of 14.5."]}, "run_times": {"this_property": ["r²SCAN single point with band energies (9 atoms, 375 k-points, bands at 69 k-points): 18 s on 4 vCPUs (AMD EPYC).", "r²SCAN single point with band energies, 4 runs (9 atoms, 375 k-points): from 9 s (bands at 192 k-points) to 13 s (bands at 320 k-points) on 16 vCPUs (AMD EPYC), summing to 47 s.", "BoltzTraP2, band interpolation and Boltzmann transport, 3 runs (9 atoms, 6 bands): from 12 s (69 irreducible k-points) to 13 s (192 irreducible k-points) on 4 vCPUs (AMD EPYC), summing to 37 s.", "Together these used 16 vCPU-minutes."]}}